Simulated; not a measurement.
{"formula": "BaSO4", "space_group": "Pnma", "property": "spin–orbit splittings at the band edges", "method": {"name": "r²SCAN with spin–orbit coupling", "program": "dft", "known_error": "In our tests on 11 semiconductors with no atom heavier than tellurium, r²SCAN's split-off energies were typically 5% under the measured ones (in Carrier and Wei, arXiv:cond-mat/0403409), while its gaps are usually too narrow, and its spin splittings have had only one test against measurement (Sakano et al., arXiv:1205.3005)."}, "notes": ["The bands, and so the gap, were made self-consistent with spin–orbit coupling, with no atom moved.", "The crystal has an inversion, which with time reversal keeps every level twofold, so no band's spins are split.", "Coordinates of k are in the reciprocal axes of the conventional cell.", "The remaining notes are on the crystal's structure and ground state.", "The gap in r²SCAN is typically 20 to 30% too narrow, by our tests."], "caution": "The crystal's structure or ground state is in some doubt; see the notes after the results.", "structure": {"cell": {"a": 8.905, "b": 5.454, "c": 7.177}, "sites": [["Ba", "4c", 0.1845, 0.25, 0.1577], ["S", "4c", 0.0635, 0.25, 0.6906], ["O", "4c", 0.1851, 0.25, 0.5502], ["O", "4c", 0.4135, 0.25, 0.8942], ["O", "8d", 0.0807, 0.0291, 0.8115]], "relaxed_in": "r²SCAN", "starting_structure": "a calculated one from the Materials Project"}, "values": {"r²SCAN_gap_without_the_coupling_eV": 7.01, "r²SCAN_gap_with_the_coupling_eV": 7.02, "valence_top_at": "near k = (0, 0, 0.33)", "conduction_bottom_at": "Γ", "valence_spin_splitting_meV": 0, "valence_spin_splitting_coefficient_α_eV_Å": 0, "conduction_spin_splitting_meV": 0, "conduction_spin_splitting_coefficient_α_eV_Å": 0}, "ground_state": {"method": "r²SCAN", "program": "dft", "energy_above_hull_meV_per_atom": 0, "magnetic_order": "none"}, "notes_on_the_results": {"notes": ["Without the coupling, neither edge is a threefold level that lies clear of the other bands, so no split-off energy is given.", "The remaining notes are on the crystal's structure and ground state.", "The crystal's relaxation began in space group P2_12_12_1 with 24 atoms in the primitive cell, and ended within 0.03 Å of the higher symmetry of space group Pnma.", "Learned potentials relaxed some other structures of this formula and put them higher, and DFT didn't calculate them, so one may still be lower."]}, "run_times": {"this_property": ["r²SCAN+SOC single point with band energies (24 atoms, 36 k-points, with a search for the band edges over many further k-points): 45 s on 16 vCPUs (AMD EPYC)."]}}